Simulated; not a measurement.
{"property": "adsorption energy", "adsorbate": "C2H4", "adsorbate_name": "ethylene", "adsorbate_formula": "C2H4", "surface": "bare NiAl(110)", "series": ["Adsorption of the C2 hydrocarbons on bare NiAl(110), changing the order of the C–C bond", "Adsorption of C2H4 on bare silicides and aluminides, changing the compound"], "definition": "The energy of the slab with one adsorbate, less those of the relaxed clean slab and the free adsorbate, so that a negative one means binding. It has no zero-point, thermal or spin–orbit term.", "method": "Plane-wave PAW DFT, with a dipole correction and Gaussian smearing of 0.2 eV, extrapolated to none. r²SCAN+rVV10 relaxed the slabs at a cutoff of 570 eV with a shifted 2×2 mesh, and their energies are single points with a Γ-centred 3×3 mesh. rev-vdW-DF2, vdW-DF2 and RPBE each relaxed the lowest structure and its references again, with no search of its own (so a looser form may be lower in it) and with the slab scaled to its own lattice, at 510 eV (570 for vdW-DF2). The free adsorbate is in a box, at Γ with 0.01 eV of smearing. The DFT code's cutoffs are the middle of a smooth edge, and its single points have its search for lower electronic states. The slab's runs have no spin.", "slab": "The slab was cut from the bulk crystal, with 4 atomic layers. The lowest 2 are held at the bulk's places. Its cell has 32 Ni and 32 Al, and one adsorbate on one side, which is 1.08 per nm².", "search": "The learned potential PET-MAD with D3 and another learned potential proposed poses from 208 starts and 48 further moves. DFT took a few steps in 10 trials, and went on to relax 4. The search was for the whole molecule, and didn't look for its reactions, whose products may lie much lower. Starts were put in contact, so a barrier may lie between the gas and a structure here.", "known_errors": "Against 16 measured energies of NH₃ and small organic molecules on Cu, Ag, Au and Pt, r²SCAN+rVV10 failed our check. It missed them by 0.22 eV on average (31% of their mean), always binding too strongly, and changes between like cases by 0.22 eV (42%). The other methods' errors in the energies were 11% in rev-vdW-DF2, 34% in vdW-DF2 and 55% in RPBE (4 cases). Against the RPA on its own structures, on Cu, Ru, Mo and TiN, r²SCAN+rVV10 bound molecules more strongly by 0.42 eV on average (44%, in 38 cases), and atoms and radicals by 0.45 eV (12%, in 17). rev-vdW-DF2 did so by 21% and 13%. In 70 random cases, two searches that were at least as thorough as this one differed by over 0.05 eV in five (by up to 1.2 eV, or about 50%), and in a sixth only one of them found a minimum with the molecule whole. So a lower structure is missed in a few per cent or more. In 25 cases, 1.3 to 2 times the area moved the energy by 0.02 eV on average (1%), and 0.19 at most. On ten metallic faces two more held layers moved CO's and O's energies by 0.06 eV on average (2%), and by 0.13 at most.", "adsorption_energy_eV": {"r²SCAN+rVV10": -0.63, "rev-vdW-DF2": -0.49, "vdW-DF2": -0.18, "RPBE": 0.06}, "agreement": "The functionals disagree on the sign, which is negative only in r²SCAN+rVV10, rev-vdW-DF2 and vdW-DF2. They span 0.69 eV, or 110% of r²SCAN+rVV10's value.", "in_r²SCAN+rVV10": {"geometry": {"about": "A bond here is a distance within 0.4 Å of the sum of two covalent radii, or 0.3 Å with H.", "binding": "2 of its C are each bonded to 1 Ni of the surface.", "bonds_to_the_surface": {"adsorbate C (which had bonds to 1 C and 2 H) to surface Ni": {"ang": [2.07, 2.08], "bond_index_ICOBI": [0.32, 0.32]}}, "height_of_its_lowest_C_over_the_outermost_Al_and_Ni_ang": 2.16, "its_most_changed_bonds_free_and_adsorbed_ang": {"C–C": [[1.325, 1.417]], "C–H": [[1.083, 1.087], [1.084, 1.087], [1.083, 1.084], [1.084, 1.084]]}, "largest_move_in_the_slab_but_for_H_ang": {"Ni": 0.31}, "shortest_distance_to_its_periodic_images_ang": 7.35}, "parts_of_the_energy_eV": {"straining_the_slab": 0.35, "straining_the_adsorbate": 0.68, "joining_the_two_in_those_shapes": -1.66}, "rVV10's_term_within_the_whole_eV": -0.23, "bader_charges_e": {"net_on_the_adsorbate's_atoms": -0.26, "at_its_closest_bonds_before_and_after": {"adsorbate C (which had bonds to 1 C and 2 H)": [-0.03, -0.2], "surface Ni": [-1.81, -1.09]}}, "dipole_of_the_free_adsorbate_debye": 0.0, "work_function_clean_and_covered_eV": [4.87, 4.33], "d_band_centre_of_the_clean_site_from_the_fermi_level_eV": {"Ni": -1.65}, "vibrations": {"about": "Harmonic and unscaled. The slab is fixed but for atoms bonded to the adsorbate (unless 6.5 or more times as heavy as their partner), so some modes are partly the slab's. The zero-point change is with all of it fixed. The adsorbed list has only modes with over 12% of their kinetic energy on the adsorbate. Modes against the surface are rough, and those under 100 cm⁻¹ aren't listed.", "free_per_cm": [3224, 3194, 3133, 3119, 1683, 1470, 1380, 1245, 1078, 973, 967, 831], "adsorbed_per_cm": [3182, 3159, 3082, 3079, 1500, 1450, 1231, 1177, 966, 907, 863, 860, 694, 442, 333, 147, 121], "change_of_zero_point_energy_on_adsorption_eV": 0.05}, "other_relaxed_structures": [{"binding": "No atom of it is within bonding distance of the surface, and it has no ordinary hydrogen bond.", "energy_from_the_same_zero_eV": -0.31}], "structure": {"about": "In Å, from the slab's nearest atom, with z along the outward normal.", "cell_ang": [[11.43, 0.0, 0.0], [-5.715, 8.082, 0.0], [0.0, 0.0, 27.0]], "adsorbate": ["C 0.47 0.50 1.95", "C -0.51 -0.52 1.95", "H 1.49 0.24 2.22", "H 0.17 1.50 2.26", "H -1.53 -0.26 2.20", "H -0.21 -1.52 2.25"], "nearest_atoms_of_the_slab": ["Ni 0.00 0.00 0.00", "Al -1.44 -2.03 -0.15", "Al 1.44 2.04 -0.15", "Ni -2.92 0.01 -0.33", "Ni 2.92 0.00 -0.33", "Al -1.48 2.06 -0.20", "Al 1.48 -2.06 -0.20", "Ni 0.00 -4.03 -0.33", "Ni 0.00 4.04 -0.32", "Al -4.29 -2.02 -0.12"]}}, "as_the_other_functionals_relaxed_it": {"rev-vdW-DF2": {"lattice_longer_by_percent": 0.8, "bond_from_its_C_to_Ni_ang": 2.1}, "vdW-DF2": {"lattice_longer_by_percent": 2.8, "binding": "No atom of it is within bonding distance of the surface, and it has no ordinary hydrogen bond.", "distance_from_its_C_to_Al_ang": 3.72}, "RPBE": {"lattice_longer_by_percent": 2.1, "bond_from_its_C_to_Ni_ang": 2.14}}, "orbital_levels_from_the_vacuum_eV": {"about": "An empty level within 1.2 eV of the vacuum is left out.", "r²SCAN+rVV10": {"free_adsorbate": {"highest_filled": -6.95}}}, "runs_below": "They are those on the slab with its adsorbate, and any that ran out of memory. The references' had like inputs, and are left out with their warnings. The first steps were stopped after six on purpose, which the DFT code can call a failure.", "run_times": ["relaxations with a learned potential, and not DFT (70 atoms): 15 s on one shared H100.", "search for poses with the learned potential PET-MAD-S 1.6.0 and D3 (70 atoms): 643 s on 16 vCPUs (AMD EPYC).", "r²SCAN+rVV10 first steps from several poses in the DFT code, 3 runs (70 atoms): 334 to 501 s each on 8 vCPUs (AMD EPYC).", "r²SCAN+rVV10 relaxation, 3 runs (70 atoms): 52 to 587 s each on 8 vCPUs (AMD EPYC).", "r²SCAN+rVV10 forces at displaced structures, for vibrations, in the DFT code (70 atoms): 2,464 s on 8 vCPUs (Intel Xeon).", "r²SCAN+rVV10 single point, 2 runs (70 atoms): 202 to 566 s each on 8 vCPUs (AMD EPYC, Intel Xeon).", "rev-vdW-DF2 relaxation (70 atoms): 135 s on 8 vCPUs (AMD EPYC).", "rev-vdW-DF2 single point (70 atoms): 69 s on 8 vCPUs (AMD EPYC).", "vdW-DF2 relaxation (70 atoms): 926 s on 8 vCPUs (AMD EPYC).", "vdW-DF2 single point (70 atoms): 177 s on 8 vCPUs (Intel Xeon).", "RPBE relaxation (70 atoms): 197 s on 8 vCPUs (AMD EPYC).", "RPBE single point (70 atoms): 57 s on 8 vCPUs (AMD EPYC)."]}